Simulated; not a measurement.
{"formula": "K2LiPuBr6", "space_group": "P2_1/c", "property": "band gap", "method": {"name": "HSE06, without phonons or spin–orbit coupling", "program": "dft", "known_error": "We have no test on such magnets, and in our tests on four magnetic dioxides of actinides HSE06 missed the measured gap by 0.3 eV on average."}, "notes": ["The least direct gap is taken within one spin.", "Spin–orbit coupling, which is left out, splits a partly filled f shell, and may change this gap markedly.", "Coordinates of k are in the reciprocal axes of the conventional cell.", "The remaining notes are on the crystal's structure and ground state.", "A partly filled 5f shell has several states in r²SCAN, and a calculation can end in one that is up to 0.1 eV per atom above the lowest, with another gap and another ranking of the magnetic orders.", "r²SCAN puts the filled 5f levels of plutonium too high and the empty ones too low, so the real gap may be much wider than r²SCAN's, as it was by 1.5 to 2 eV in our tests of three dioxides.", "r²SCAN+rVV10 can choose the wrong magnetic order, or give one to a crystal that really has none."], "caution": "The crystal's structure or ground state is in some doubt; see the notes after the results.", "values": {"band_gap_eV": 3.44, "gap_type": "indirect, but nearly direct", "valence_top_at": "Γ", "conduction_bottom_at": "zone-boundary point k = (0.5, 0, 0)", "least_direct_gap_eV": 3.46, "least_direct_gap_at": "Γ", "band_gap_with_spin_orbit_eV": null}, "structure": {"cell": {"a": 7.352, "b": 7.883, "c": 12.931, "beta": 123.98}, "sites": [["K", "4e", 0.2176, 0.0827, 0.7479], ["Li", "2a", 0, 0, 0], ["Pu", "2d", 0.5, 0, 0.5], ["Br", "4e", 0.1319, 0.1979, 0.4486], ["Br", "4e", 0.2606, 0.691, 0.4517], ["Br", "4e", 0.3411, 0.021, 0.2409]], "relaxed_in": "r²SCAN+rVV10", "starting_structure": "a calculated one from the Alexandria database"}, "ground_state": {"method": "r²SCAN+rVV10", "program": "dft", "energy_above_hull_meV_per_atom": 32, "band_gap_eV": 1.09, "band_gap_with_spin_orbit_eV": 0.86, "magnetic_order": "ferromagnetic", "kind_of_order_is_decided_in_this_method": false}, "notes_on_the_results": {"notes": ["Both edges belong to the majority spin.", "HSE06 with spin–orbit coupling isn't set up here for magnets. The change that the coupling makes in r²SCAN+rVV10 would leave a gap of 3.20 eV, but what it does to this partly filled shell there needn't hold in HSE06.", "The remaining notes are on the crystal's structure and ground state.", "The ground state's moments on plutonium are the spins alone, without the orbital moments that spin–orbit coupling brings. The real moments on plutonium, and their order, may be quite different, or they may vanish.", "The magnetic order is undecided, since the lowest states are too close to rank with confidence. The spins lie 7.4 Å or more apart and hardly couple, so they would be paramagnetic at all but the lowest temperatures."]}, "run_times": {"this_property": ["HSE06 single point with band energies (20 atoms, 12 k-points, bands at 7 k-points, spin-polarised): 56 min on 16 vCPUs (Intel Xeon).", "HSE06 single point with band energies (20 atoms, 12 k-points, bands at 7 k-points, spin-polarised): 8.4 min on 32 vCPUs (Intel Xeon).", "PBEsol+U single point, 2 runs (20 atoms, 4 k-points, spin-polarised): 18 s to 3.1 min each on 4 vCPUs (Intel Xeon).", "PBEsol+U search for the lowest filling of the orbitals (20 atoms, 4 k-points, spin-polarised, light settings): 5.4 min on 4 vCPUs (Intel Xeon).", "Together these used 20 vCPU-hours."]}}